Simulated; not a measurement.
{"formula": "CsKPb2Cl6", "space_group": "R3", "property": "band gap", "method": {"name": "HSE06, without phonons or spin–orbit coupling, but for the values that name the coupling", "program": "dft", "known_error": "In our tests on 56 compounds of Tl, Pb or Bi, HSE06 without spin–orbit coupling missed the measured gap by 0.5 eV on average, and was usually too wide."}, "notes": ["HSE06's band edges were sought on its k-mesh, at points where the ground state's bands lie at or near their edges, and where its own levels pointed to a narrower gap. So a place that symmetry doesn't fix is usually taken from those bands, and is only rough.", "The change that spin–orbit coupling makes to the gap is from HSE06 made self-consistent with it.", "If this is a halide perovskite, its gap with the coupling is far too narrow: in our tests by 0.5 eV with germanium, and in static cubic cells by 1.1 to 2.1 with tin and 1.5 with lead.", "Coordinates of k are in the reciprocal axes of the conventional cell."], "structure": {"cell": {"a": 7.867, "c": 18.864}, "sites": [["Cs", "3a", 0, 0, 0], ["K", "3a", 0, 0, 0.4754], ["Pb", "3a", 0, 0, 0.2534], ["Pb", "3a", 0, 0, 0.7588], ["Cl", "9b", 0.0161, 0.399, 0.5133], ["Cl", "9b", 0.0208, 0.5795, 0.0151]], "relaxed_in": "r²SCAN+rVV10", "starting_structure": "a calculated one from the Alexandria database"}, "values": {"band_gap_eV": 3.57, "gap_type": "indirect, but nearly direct", "valence_top_at": "Γ", "conduction_bottom_at": "near k = (0.1, −0.05, 0.06)", "least_direct_gap_eV": 3.6, "least_direct_gap_at": "near k = (0.04, 0, 0.02)", "band_gap_with_spin_orbit_eV": 2.39, "least_direct_gap_with_spin_orbit_eV": 2.41}, "ground_state": {"method": "r²SCAN+rVV10", "program": "dft", "energy_above_hull_meV_per_atom": 42, "band_gap_eV": 3.15, "band_gap_with_spin_orbit_eV": 2.0, "magnetic_order": "none"}, "notes_on_the_results": {"notes": ["At their nearest, the two edges' k-points lie 0.08 Å⁻¹ apart."]}, "run_times": {"this_property": ["HSE06 single point with band energies, 2 runs (10 atoms, 16 k-points): 16 s (bands at 2 k-points) and 25 s (bands at 4 k-points) on 16 vCPUs (Intel Xeon).", "HSE06+SOC single point with band energies (10 atoms, 16 k-points, bands at 4 k-points): 93 s on 16 vCPUs (AMD EPYC).", "Together these used 36 vCPU-minutes."]}}